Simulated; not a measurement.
{"formula": "CaAs2O6", "space_group": "P-31m", "property": "point defect", "of": {"defect": "Mo on As's site"}, "method": {"name": "HSE06 supercell at one k-point, with the atoms held where r²SCAN left them after a search in PBEsol, and corrected for its size", "program": "VASP 6.6.1, with our DFT code for the band gap and the permittivities, and pydefect 0.10.1 for the correction", "known_error": "Twenty donors' levels were 0.13 eV from measured ones on average, but the eight deeper than 0.1 eV were 0.3 off and the worst 1.2."}, "notes": ["Charges from +1 to −3 were calculated, in a supercell of 72 atoms whose images lie 9.7 Å apart. There, at one mean-value k-point, away from Γ, VASP relaxed 16 defect structures with PBEsol, and then, with r²SCAN, the best at each charge that the defect held. A relaxation stops, often at its first step in the second functional, once it is predicted to gain under 4 meV more in the first or 8 meV in the second, and that gain is counted. One that runs out of steps may have up to 50 meV left. The size correction (after Kumagai and Oba) uses a static permittivity of 7.0 to 11.1 by axis.", "Where Mo has a partly filled d or f shell, its levels are less sure, since its structures and spins are r²SCAN's, and a hybrid too can misplace such a shell.", "Each charge's spin was chosen in PBEsol, at a k-point that splits degenerate levels, so a higher one may be the true one. Only the nearest neighbours are listed, so longer bonds may be left out.", "The remaining notes are on the crystal's structure and ground state.", "The gap in r²SCAN is typically 20 to 30% too narrow, by our tests."], "caution": "Some of these results are doubtful; see the notes after them.", "values": {"host_band_gap_eV": 5.71, "stable_charges": [1, 0, -1], "transition_levels": [{"charges": "+1/0", "above_valence_band_eV": 2.8, "below_conduction_band_eV": 2.91}, {"charges": "0/-1", "above_valence_band_eV": 4.5, "below_conduction_band_eV": 1.21}]}, "structure": {"cell": {"a": 4.841, "c": 5.098}, "sites": [["Ca", "1a", 0, 0, 0], ["As", "2d", "1/3", "2/3", 0.5], ["O", "6k", 0.3769, 0, 0.2981]], "relaxed_in": "r²SCAN", "starting_structure": "a calculated one from the Materials Project"}, "ground_state": {"method": "r²SCAN", "program": "our DFT code", "energy_above_hull_meV_per_atom": 0, "magnetic_order": "none"}, "notes_on_the_results": {"notes": ["VASP then ran HSE06 on four of the defect's structures and on the perfect cell, with the atoms held. Those are the states that were stable in r²SCAN or might become so, and the hybrid hasn't tested any other charge. The valence-band top is the perfect cell's highest level, moved by r²SCAN's step from its k-point to the true top, and the gap of 5.7 eV is HSE06's by our DFT code.", "As the Fermi level rises through the gap, the defect's charge goes from +1 to 0, then −1. (+1/0) lies 2.80 eV above the valence-band top and 2.91 eV below the conduction-band bottom. (0/−1) lies 4.50 eV above the valence-band top and 1.21 eV below the conduction-band bottom.", "Counting from the valence-band top, the study from r²SCAN's energies, in the same gap, has (+1/0) at 3.07 eV; (0/−1) at 4.67 eV.", "At a charge of +1, it has 6 O at 1.91 Å, where As had 6 O at 1.84 Å. At a charge of 0, with one unpaired electron and 90% of the atoms' spin on one Mo, it has 6 O at 1.95 Å, where As had 6 O at 1.84 Å. At a charge of −1, with two unpaired electrons and 90% of the atoms' spin on one Mo, it has 6 O at 1.97 to 2.06 Å, where As had 6 O at 1.84 Å.", "HSE06 often makes so wide a gap too narrow, by a few tenths of an eV or, in the widest, by over 2 eV, so levels may lie further from one edge or both than is given, and one just inside the true gap may be missed."]}, "run_times": {"this_property": ["Our DFT code, r²SCAN single point (9 atoms, 5×5×5 k-mesh): 6 s on 4 vCPUs (AMD EPYC).", "Our DFT code, HSE06 single point with band energies (9 atoms, 4×4×4 k-mesh, bands at 4 k-points): 21 s on 16 vCPUs (AMD EPYC).", "Our DFT code, r²SCAN single point with band energies (9 atoms, 6×6×6 k-mesh, bands at 4 k-points): 7 s on 4 vCPUs (AMD EPYC).", "Our DFT code, r²SCAN DFPT Γ-point phonons, permittivity and Born charges with their ground state (9 atoms, 5×5×5 k-mesh, further k-points of its own for the field's response): 11 s on 16 vCPUs (AMD EPYC).", "pydefect, finite-size charge corrections, 21 runs: 2 to 3 s each on 4 vCPUs, summing to 49 s.", "Its runs, timed or not, include those on the perfect crystal, and the semilocal search for the defect's structures."]}}